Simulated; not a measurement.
{"series": "Crystals of M(C7H13N2)2(NEt2)2 (C7H13N2 is CN=C(C)C=C(C)[N-]C; NEt2 is CC[N-]CC)", "what_changes": "the metal M, or the crystal's form", "about": "These values are gathered from the members' own records, and the series may have further members that aren't given here. A pair of members is compared in the methods that have both. The methods disagree on it if two put it in opposite orders, each by more than any stated margin, and it's otherwise too close to tell if one is within that margin. Signs are counted likewise. A percentage is null where the mean size is within the margin. Agreement between methods doesn't show that they're right.", "quantities": [{"quantity": "the static energy of sublimation, in kJ/mol", "methods_and_checks": ["Plane-wave PAW DFT in VASP 6.6.1, at 520 eV, without spin–orbit coupling. rev-vdW-DF2 relaxed the crystal, with its cell and in its starting symmetry unless a mode at Γ proved clearly unstable, and the free molecule. r²SCAN-D4, r²SCAN+rVV10 and, in all but the dearest crystals, PBE0-D4 are single points on those structures. The compound is taken to stay this crystal and to evaporate whole: melting, other crystal forms, the loss of a ligand and decomposition weren't calculated, so a value doesn't show that it can be sublimed. In a check against measurements, rev-vdW-DF2 met our marks for enthalpies and temperatures, but missed our mark for changes between like compounds. They're mostly halides, carbonyls, cyclopentadienyls and β-diketonates, with no amide or alkoxide. Some vibrations, single points and gases' shapes were redone after its first scores. On 69 measured crystals the enthalpy's mean error was 13% in rev-vdW-DF2, 13% in r²SCAN-D4, 19% in r²SCAN+rVV10 and 11% in PBE0-D4, with biases of +8%, +3%, +17% and +3%. Part of that is the measurements', as two of one compound differ by 13% on average, in the 39 that have several. In rev-vdW-DF2 the change between 92 like pairs was off by 14 kJ/mol (81% of its mean size), with the right sign in 40 of the 53 changes of 10 kJ/mol or more. On 29, the kelvins at which a measured pressure is reached were off by 8%, 12%, 8% and 12%, in that order of methods, and the pressures by a mean 1.0, 1.6, 1.0 and 1.7 powers of ten. For the 16 metal-organics, hypothetical packings included, log10 of the calculated pressure over the measured one averaged +1.2, +1.9, +0.1 and +2.4, and 9 M(acac)3's entropies of sublimation were 12 to 20% too high, which r²SCAN+rVV10's high enthalpies offset. Hypothetical packings were off by 24% in 25 enthalpies and 15% in 6 temperatures, in rev-vdW-DF2. The worst temperature, ZrBr4's, was off by -44%."], "members": [{"member": "Zr(C7H13N2)2(NEt2)2 in P2_1/c, COD 4312382", "rev-vdW-DF2": 149.2, "r²SCAN-D4": 130.0, "r²SCAN+rVV10": 154.1, "PBE0-D4": 119.5}, {"member": "Hf(C7H13N2)2(NEt2)2 in P2_1/c, hypothetical, packed as its analogue in COD 4312382", "rev-vdW-DF2": 149.5, "r²SCAN-D4": 129.8, "r²SCAN+rVV10": 154.5, "PBE0-D4": 119.3}], "agreement": {"margin": 2.0, "all methods": {"on_each_member's_sign": {"agree": 2, "disagree": 0}, "on_each_pair's_order": {"agree": 0, "disagree": 0, "too_close_to_tell": 1}}, "r²SCAN-D4 against rev-vdW-DF2": {"on_each_member's_sign": {"agree": 2, "disagree": 0}, "on_each_pair's_order": {"agree": 0, "disagree": 0, "too_close_to_tell": 1}, "mean_difference": -19.4, "mean_absolute_difference_as_percent_of_the_mean_size": 13.0, "mean_absolute_difference_in_changes_between_members_as_percent_of_their_mean_size": null}, "r²SCAN+rVV10 against rev-vdW-DF2": {"on_each_member's_sign": {"agree": 2, "disagree": 0}, "on_each_pair's_order": {"agree": 0, "disagree": 0, "too_close_to_tell": 1}, "mean_difference": 4.95, "mean_absolute_difference_as_percent_of_the_mean_size": 3.3, "mean_absolute_difference_in_changes_between_members_as_percent_of_their_mean_size": null}, "PBE0-D4 against rev-vdW-DF2": {"on_each_member's_sign": {"agree": 2, "disagree": 0}, "on_each_pair's_order": {"agree": 0, "disagree": 0, "too_close_to_tell": 1}, "mean_difference": -29.9, "mean_absolute_difference_as_percent_of_the_mean_size": 20.1, "mean_absolute_difference_in_changes_between_members_as_percent_of_their_mean_size": null}}}]}